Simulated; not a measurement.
{"formula": "Sr2AlTe4", "space_group": "P2_1/m", "property": "electric field gradients and quadrupole couplings", "method": {"name": "r²SCAN+rVV10", "program": "dft", "known_error": "In our tests on 74 crystals, 83 quadrupole couplings of various elements lay typically 10% from the measured ones, and within 25% four times in five, though small ones can be far off."}, "notes": ["The gradients are for atoms at rest. Vzz is the tensor's principal value of largest size. A coupling is the size of eQVzz/h, for the isotope's tabulated quadrupole moment Q (Stone, IAEA, INDC(NDS)-0833, 2021). A site's number counts its element's sites in the structure's order.", "Spin–orbit coupling is left out, which can move the gradients at and beside Te. In our tests it moved some heavy elements' by next to nothing, and Bi's in Bi₂Se₃ by over half."], "values": {"sites": {"Sr1": {"Vzz_1e21_V_per_m2": -1.27, "asymmetry": 0.68, "isotope": "87Sr", "quadrupole_coupling_size_MHz": 9.38, "highest_NQR_line_MHz": 1.5}, "Sr2": {"Vzz_1e21_V_per_m2": 0.63, "asymmetry": 0.78, "isotope": "87Sr", "quadrupole_coupling_size_MHz": 4.68, "highest_NQR_line_MHz": 0.74}, "Al": {"Vzz_1e21_V_per_m2": 2.1, "asymmetry": 0.24, "Vzz_axis": "along b", "isotope": "27Al", "quadrupole_coupling_size_MHz": 7.45, "highest_NQR_line_MHz": 2.21}, "Te1": {"Vzz_1e21_V_per_m2": 27.5, "asymmetry": 0.04}, "Te2": {"Vzz_1e21_V_per_m2": 27.0, "asymmetry": 0.2}, "Te3": {"Vzz_1e21_V_per_m2": 40.8, "asymmetry": 0.64}}}, "structure": {"cell": {"a": 7.944, "b": 6.603, "c": 9.298, "beta": 107.1}, "sites": [["Sr", "2e", 0.2338, 0.25, 0.4349], ["Sr", "2e", 0.2471, 0.25, 0.9356], ["Al", "2e", 0.7607, 0.25, 0.8147], ["Te", "2e", 0.9155, 0.25, 0.0982], ["Te", "2e", 0.9199, 0.25, 0.611], ["Te", "4f", 0.4942, 0.5081, 0.7444]], "relaxed_in": "r²SCAN+rVV10", "starting_structure": "a calculated one from the Alexandria database"}, "ground_state": {"method": "r²SCAN+rVV10", "program": "dft", "energy_above_hull_meV_per_atom": 58, "magnetic_order": "none"}, "notes_on_the_results": {"notes": ["By Löwdin's projections, Al's p orbital along the axis of Vzz holds 0.60 electrons, and the two across it 0.65 each on average. These counts move charge from anions to cations, so they compare only between sites with like neighbours, and to about 0.03 electron. In our tests an imbalance of under 0.2 electron followed the gradient poorly.", "At Sr1, Sr2, Te1, Te2 and Te3, a coarser mesh of k-points may change the gradient by up to a quarter, or by 0.04 × 10²¹ V/m² where it is small."]}, "run_times": {"this_property": ["r²SCAN+rVV10 single point with electric field gradients, 2 runs (14 atoms): 21 s (200 k-points) and 33 s (420 k-points) on 16 vCPUs (Intel Xeon).", "r²SCAN+rVV10 single point (14 atoms, 200 k-points): 37 s on 16 vCPUs (Intel Xeon).", "Together these used 24 vCPU-minutes."]}}